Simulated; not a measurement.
{"formula": "LaPt2CuAl", "space_group": "I-4m2", "property": "optical response and colour of a metal", "method": {"name": "r²SCAN", "program": "dft", "known_error": "In our tests on 21 metals, its reflectance near 633 nm missed the measured one by 4 percentage points in the median, but by 19 to 28 in copper, TiN and AuAl₂, and in an earlier test by 38 in VN."}, "notes": ["The spectrum is that of independent particles, without local fields or spin–orbit coupling. The free electrons' damping isn't calculated, but taken as 0.1 eV. The transitions between bands are smeared by 0.1 eV, and their lifetimes, which would smooth peaks and dips, are left out.", "A reflectance is a flat surface's at normal incidence, and the colour is that of its mirror reflection in daylight. They and ε are means over polarisations. The film is free-standing and has that mean ε, and the sunlight is AM1.5G. The sphere is far smaller than the wavelength, and a value for a range is a mean over photon energy.", "r²SCAN puts the filled d bands of Cu too high, so any transitions from them begin too low, in a true metal by some tenths of an eV. r²SCAN misplaces the f levels of La, so the transitions from or to them are unreliable.", "The lowest plasmon is taken as the first energy at which ε₁ rises through zero with an ε₂ under 2, or under 5 if that zero is sharp. The strongest peak of energy loss can lie far higher. Over 8 eV ε₁ often grazes zero, so the plasmon can be many eV wide, and another zero could have counted. Its energy hasn't been tested against measurement."], "structure": {"cell": {"a": 4.046, "c": 11.649}, "sites": [["La", "2a", 0, 0, 0], ["Pt", "4e", 0, 0, 0.3824], ["Cu", "2c", 0, 0.5, 0.25], ["Al", "2d", 0, 0.5, 0.75]], "relaxed_in": "r²SCAN", "starting_structure": "a calculated one from the Alexandria database"}, "values": {"unscreened_plasma_energy_of_free_electrons_eV": 5.03, "least_unscreened_plasma_energy_over_polarisations_eV": 4.27, "polarisation_of_plasmon_and_onset": "across c", "lowest_plasmon_eV": 13.16, "interband_onset_eV": null, "reflectance_percent": {"450 nm": 50, "550 nm": 50, "633 nm": 54, "650 nm": 55}, "permittivity_at_633_nm": {"ε1": -3.7, "ε2": 14}, "interband_ε2": {"0.5 eV": 59, "0.75 eV": 62, "1 eV": 54, "1.25 eV": 22, "1.5 eV": 16, "2 eV": 14, "3 eV": 12, "5 eV": 6.2}, "plasmonic_quality_−ε1/ε2_at_633_nm": 0.26, "colour_CIELAB": {"L*": 77, "a*": 3, "b*": 1, "C*": 3}, "sunlight_absorbed_by_an_opaque_piece_percent": 37, "daylight_through_a_10_nm_film_percent": 31, "width_of_hyperbolic_range_eV": 0.0, "absorption_of_a_small_sphere_in_water_um2_per_um3": {"400 to 700 nm": 19, "700 to 1350 nm": 5.3}, "mean_interband_ε2_from_800_to_2500_nm": 42}, "ground_state": {"method": "r²SCAN", "program": "dft", "energy_above_hull_meV_per_atom": 59, "magnetic_order": "none"}, "notes_on_the_results": {"notes": ["The free electrons' plasma energy is 5.03 eV (5.4 across c and 4.3 along c). The plasmon is given for light polarised across c, where the crystal conducts best. That polarisation's ε₁ first rises through zero at 3.60 eV, but with an ε₂ of 9.5 that is too damped to count as a plasmon. The lowest zero that is sharp, or has little loss, is the plasmon at 13.16 eV. By axis, the lowest plasmons are: none under 8 eV (a zero at 3.60 eV is too damped) across c and 7.55 eV (a zero at 0.56 eV is too damped) along c.", "Up to 8 eV, the mean ε₂ of the transitions between bands has a local peak of 64 at 0.8 eV. For light polarised across c, the ε₂ of the transitions between bands is already over 1 at 0.3 eV, the lowest energy that is looked at, so no onset is given. A clear window, in which it stays under 1 just above the plasmon, is looked for only where the plasmon lies under 5 eV.", "The absorption of a small sphere of it in water has no strong, clear peak between 0.5 and 5 eV, but rises to 80 μm² per μm³ by 5 eV. The sphere's plasmon needs ε₁ near −3.5 and a small ε₂.", "From 7.56 eV to 8 eV, the highest that is looked at, ε₁ is negative for one polarisation and positive for another, and that is the widest of several such stretches. But to count as hyperbolic it has to be larger in size than ε₂ in both, and no such range is 0.05 eV wide. Within that stretch it comes nearest at 7.72 eV, where ε is −0.58 + 2.8i across c and 0.37 + 3.1i along c."]}, "run_times": {"this_property": ["r²SCAN single point with independent-particle optics (5 atoms, 800 k-points, 400-point k-mesh for the optics, 88 bands, k·p interpolation between the k-points): 58 s on 4 vCPUs (AMD EPYC)."]}}